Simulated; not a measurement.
{"formula": "Sc4RhAl3", "space_group": "P4/mmm", "property": "Bader charges", "method": {"name": "r²SCAN, with Bader's analysis of the density", "program": "our DFT code", "known_error": "In our tests on over 100 crystals, our DFT code's and VASP's mean charges of an element differed by 0.01 e in the median, and by about 0.3 e at most, in perchlorates, where our DFT code's match a calculation with all the electrons."}, "notes": ["Sites are numbered by element in the order of the structure's list, and are given only where an element's atoms differ by 0.05 e or more.", "A Bader charge is not an oxidation state: in a salt it's usually smaller, and in an alloy it also counts how the atoms share the space.", "Our own script averages the atoms' charges, and gives any maximum of the density on a bond between two like atoms of a non-metal or metalloid to those atoms.", "Electrons between the atoms, as in an electride, count as an atom's unless the density has a maximum there."], "values": {"mean_charges_e": {"Sc": 1.38, "Rh": -1.88, "Al": -1.21}, "charges_of_unlike_sites_e": {"Sc1": 1.46, "Sc2": 1.29, "Al1": -1.3, "Al2": -1.16}, "mean_basin_volumes_Å3": {"Sc": 11.9, "Rh": 25.4, "Al": 25.1}}, "structure": {"cell": {"a": 3.336, "c": 13.323}, "sites": [["Sc", "2g", 0, 0, 0.1133], ["Sc", "2g", 0, 0, 0.3706], ["Rh", "1c", 0.5, 0.5, 0], ["Al", "1d", 0.5, 0.5, 0.5], ["Al", "2h", 0.5, 0.5, 0.2415]], "relaxed_in": "r²SCAN", "starting_structure": "a calculated one from the Alexandria database"}, "ground_state": {"method": "r²SCAN", "program": "our DFT code", "energy_above_hull_meV_per_atom": 28, "magnetic_order": "none"}, "run_times": {"this_property": ["Our DFT code, r²SCAN single point with Bader charges (8 atoms, 576 k-points): 16 s on 4 vCPUs (AMD EPYC)."]}}